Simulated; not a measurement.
{"series": "SiI3OCH(CH3)2* → SiI2OCH(CH3)2* + I*, on the clean faces of conductors", "what_changes": "the face", "about": "These values are gathered from the members' own records, and the series may have further members that aren't given here. A pair of members is compared in the methods that have both. The methods disagree on it if two put it in opposite orders, each by more than any stated margin, and it's otherwise too close to tell if one is within that margin. Signs are counted likewise. A percentage is null where the mean size is within the margin. Agreement between methods doesn't show that they're right.", "quantities": [{"quantity": "the reaction's energy, in eV", "methods_and_checks": ["Plane-wave PAW DFT. rev-vdW-DF2 made the structures and vibrations, from starts that learned potentials proposed, and r²SCAN+rVV10, optB88-vdW and RPBE are single points on those structures. optB88-vdW is close kin to rev-vdW-DF2, so their agreement shows little, and RPBE has no dispersion, so it binds large fragments too weakly. A star marks what is adsorbed. Each fragment is alone in its cell on a clean face, where a film that grows is crowded and rough. Energies are electronic, with no zero-point energy unless they say so. Against 9 binding energies of H, O and small molecules on Ru, Rh and Ir, derived from measurements, the mean absolute error was 0.33 eV (29% of the mean size) in rev-vdW-DF2, 0.49 (43%) in r²SCAN+rVV10, 0.33 (29%) in optB88-vdW and 0.29 (25%) in RPBE. In rev-vdW-DF2, all of them were too strong. RPBE's error is mostly that of NH₃ and two alkanes, which it binds too weakly or not at all. In rev-vdW-DF2, 7 differences between them of over 0.2 eV (0.61 on average) were 25% off, and 100% had the right sign. So rev-vdW-DF2 missed our pass mark (0.2 eV and 25%, with differences under 50% off and 85% right in sign). Trends between faces are barely tested. No measured case had a halogen, a precursor or a large ligand, or was on Mo or a compound."], "members": [{"member": "C49-TiSi₂(021)", "note": "SiI3OCH(CH3)2* is taken as it lands from the gas, with no full bond from its Si to the slab. A form with one may be much lower, and may be the one in which it lands on another face.", "rev-vdW-DF2": -1.43, "r²SCAN+rVV10": -1.68, "optB88-vdW": -1.41, "RPBE": -1.08}, {"member": "C54-TiSi₂(111)", "note": "SiI3OCH(CH3)2* is taken as it lands from the gas, with no full bond from its Si to the slab. A form with one may be much lower, and may be the one in which it lands on another face.", "rev-vdW-DF2": -1.26, "r²SCAN+rVV10": -1.21, "optB88-vdW": -1.18, "RPBE": -0.88}, {"member": "C54-TiSi₂(131)", "rev-vdW-DF2": -1.21, "r²SCAN+rVV10": -1.32, "optB88-vdW": -1.28, "RPBE": -1.38}, {"member": "Ti₅Si₃(0001)", "note": "SiI3OCH(CH3)2* has no spin in r²SCAN+rVV10, which would make the slab a stronger magnet. Its energy includes rev-vdW-DF2's change with spin less the clean slab's, of -0.01 eV. SiI3OCH(CH3)2* had the program's warning on its electronic state: unconfirmed state. SiI2OCH(CH3)2* has no spin in r²SCAN+rVV10, which would make the slab a stronger magnet. Its energy includes rev-vdW-DF2's change with spin less the clean slab's, of -0.01 eV. SiI2OCH(CH3)2* had the program's warning on its electronic state: unconfirmed state. I* has no spin in r²SCAN+rVV10, which would make the slab a stronger magnet. Its energy includes rev-vdW-DF2's change with spin less the clean slab's, of -0.03 eV. I* had the program's warning on its electronic state: unconfirmed state.", "rev-vdW-DF2": -2.37, "r²SCAN+rVV10": -2.58, "optB88-vdW": -2.29, "RPBE": -2.24}], "agreement": {"margin": 0.05, "all methods but RPBE": {"on_each_member's_sign": {"agree": 4, "disagree": 0}, "on_each_pair's_order": {"agree": 5, "disagree": 0, "too_close_to_tell": 1}}, "all methods": {"on_each_member's_sign": {"agree": 4, "disagree": 0}, "on_each_pair's_order": {"agree": 4, "disagree": 1, "too_close_to_tell": 1}}, "r²SCAN+rVV10 against rev-vdW-DF2": {"on_each_member's_sign": {"agree": 4, "disagree": 0}, "on_each_pair's_order": {"agree": 5, "disagree": 0, "too_close_to_tell": 1}, "mean_difference": -0.13, "mean_absolute_difference_as_percent_of_the_mean_size": 9.9, "mean_absolute_difference_in_changes_between_members_as_percent_of_their_mean_size": 27.4}, "optB88-vdW against rev-vdW-DF2": {"on_each_member's_sign": {"agree": 4, "disagree": 0}, "on_each_pair's_order": {"agree": 5, "disagree": 0, "too_close_to_tell": 1}, "mean_difference": 0.0275, "mean_absolute_difference_as_percent_of_the_mean_size": 4.0, "mean_absolute_difference_in_changes_between_members_as_percent_of_their_mean_size": 14.0}, "RPBE against rev-vdW-DF2": {"on_each_member's_sign": {"agree": 4, "disagree": 0}, "on_each_pair's_order": {"agree": 4, "disagree": 1, "too_close_to_tell": 1}, "mean_difference": 0.172, "mean_absolute_difference_as_percent_of_the_mean_size": 16.4, "mean_absolute_difference_in_changes_between_members_as_percent_of_their_mean_size": 51.2}}}, {"quantity": "the barrier, as the rise from the reactants to the highest of them, the top and the products, in eV", "methods_and_checks": ["Plane-wave PAW DFT. rev-vdW-DF2 made the structures and vibrations, from starts that learned potentials proposed, and r²SCAN+rVV10, optB88-vdW and RPBE are single points on those structures. optB88-vdW is close kin to rev-vdW-DF2, so their agreement shows little, and RPBE has no dispersion, so it binds large fragments too weakly. A star marks what is adsorbed. Each fragment is alone in its cell on a clean face, where a film that grows is crowded and rough. Energies are electronic, with no zero-point energy unless they say so. Against 15 barriers of small molecules on Ru, Rh, Ir and NiAl, derived from measurements (three are those of functionals that match molecular beams, one of them RPBE), the mean absolute error was 0.41 eV (46% of the mean size) in rev-vdW-DF2, 0.50 (55%) in r²SCAN+rVV10, 0.35 (39%) in optB88-vdW and 0.16 (18%) in RPBE. On average rev-vdW-DF2 put the 7 from the gas 0.56 eV (77%) too low, the 5 splittings on the surface 0.29 eV (31%) too low and the 3 recombinations 0.28 eV (22%) too high. In rev-vdW-DF2, 29 differences between them of over 0.2 eV (0.87 on average) were 58% off, and 86% had the right sign. So rev-vdW-DF2 missed our pass mark (0.2 eV and 25%, with differences under 50% off and 85% right in sign). RPBE met it. Trends between faces are barely tested. No measured case had a halogen, a precursor or a large ligand, or was on Mo or a silicide."], "members": [{"member": "C49-TiSi₂(021)", "note": "SiI3OCH(CH3)2* is taken as it lands from the gas, with no full bond from its Si to the slab. A form with one may be much lower, and may be the one in which it lands on another face.", "rev-vdW-DF2": 0.01, "r²SCAN+rVV10": 0.08, "optB88-vdW": 0.02, "RPBE": 0.07}, {"member": "C54-TiSi₂(111)", "note": "SiI3OCH(CH3)2* is taken as it lands from the gas, with no full bond from its Si to the slab. A form with one may be much lower, and may be the one in which it lands on another face.", "rev-vdW-DF2": 0.23, "r²SCAN+rVV10": 0.34, "optB88-vdW": 0.25, "RPBE": 0.37}, {"member": "C54-TiSi₂(131)", "note": "On PET-MAD the molecule broke as it landed in 53 of 112 tries, so it probably also has a faster way to split than this one.", "rev-vdW-DF2": 0.02, "r²SCAN+rVV10": 0.0, "optB88-vdW": 0.0, "RPBE": 0.01}, {"member": "Ti₅Si₃(0001)", "note": "SiI3OCH(CH3)2* has no spin in r²SCAN+rVV10, which would make the slab a stronger magnet. Its energy includes rev-vdW-DF2's change with spin less the clean slab's, of -0.01 eV. SiI3OCH(CH3)2* had the program's warning on its electronic state: unconfirmed state. SiI2OCH(CH3)2* has no spin in r²SCAN+rVV10, which would make the slab a stronger magnet. Its energy includes rev-vdW-DF2's change with spin less the clean slab's, of -0.01 eV. SiI2OCH(CH3)2* had the program's warning on its electronic state: unconfirmed state. I* has no spin in r²SCAN+rVV10, which would make the slab a stronger magnet. Its energy includes rev-vdW-DF2's change with spin less the clean slab's, of -0.03 eV. I* had the program's warning on its electronic state: unconfirmed state. The top has no spin in r²SCAN+rVV10, which would make the slab a stronger magnet. Its energy includes rev-vdW-DF2's change with spin less the clean slab's, of -0.02 eV. The top had the program's warning on its electronic state: unconfirmed state. On PET-MAD the molecule broke as it landed in 81 of 112 tries, so it probably also has a faster way to split than this one.", "rev-vdW-DF2": 0.1, "r²SCAN+rVV10": 0.11, "optB88-vdW": 0.08, "RPBE": 0.09}], "agreement": {"margin": 0.05, "all methods but RPBE": {"on_each_member's_sign": {"agree": 2, "disagree": 0, "too_close_to_tell": 2}, "on_each_pair's_order": {"agree": 4, "disagree": 0, "too_close_to_tell": 2}}, "all methods": {"on_each_member's_sign": {"agree": 2, "disagree": 0, "too_close_to_tell": 2}, "on_each_pair's_order": {"agree": 4, "disagree": 0, "too_close_to_tell": 2}}, "r²SCAN+rVV10 against rev-vdW-DF2": {"on_each_member's_sign": {"agree": 2, "disagree": 0, "too_close_to_tell": 2}, "on_each_pair's_order": {"agree": 4, "disagree": 0, "too_close_to_tell": 2}, "mean_difference": 0.0425, "mean_absolute_difference_as_percent_of_the_mean_size": 58.3, "mean_absolute_difference_in_changes_between_members_as_percent_of_their_mean_size": 60.8}, "optB88-vdW against rev-vdW-DF2": {"on_each_member's_sign": {"agree": 2, "disagree": 0, "too_close_to_tell": 2}, "on_each_pair's_order": {"agree": 5, "disagree": 0, "too_close_to_tell": 1}, "mean_difference": -0.0025, "mean_absolute_difference_as_percent_of_the_mean_size": 19.4, "mean_absolute_difference_in_changes_between_members_as_percent_of_their_mean_size": 20.3}, "RPBE against rev-vdW-DF2": {"on_each_member's_sign": {"agree": 2, "disagree": 0, "too_close_to_tell": 2}, "on_each_pair's_order": {"agree": 4, "disagree": 0, "too_close_to_tell": 2}, "mean_difference": 0.045, "mean_absolute_difference_as_percent_of_the_mean_size": 61.1, "mean_absolute_difference_in_changes_between_members_as_percent_of_their_mean_size": 70.3}}}]}